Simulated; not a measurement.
{"formula": "Y3FeC3", "space_group": "Cmcm", "property": "altermagnetism and spin splitting", "method": {"name": "r²SCAN", "program": "dft", "known_error": "Its classing of a given order agreed with a second analysis for all 137 antiferromagnets in our tests, so it is as sure as the calculated order and structure."}, "notes": ["The remaining notes are on the crystal's structure and ground state.", "r²SCAN puts the magnetic metals Cr, Fe and Co too low in energy beside many of their compounds, so one that has been made can seem unstable, most of all where that element is among its competing phases.", "r²SCAN can give a metal moments that are too large, or that the real one lacks, and can choose the wrong order."], "structure": {"cell": {"a": 8.47, "b": 10.292, "c": 5.093}, "sites": [["Y", "4c", 0, 0.1083, 0.25], ["Y", "8g", 0.2119, 0.3793, 0.25], ["Fe", "4c", 0, 0.6983, 0.25], ["C", "4c", 0, 0.8755, 0.25], ["C", "8g", 0.1984, 0.6288, 0.25]], "relaxed_in": "r²SCAN", "starting_structure": "a calculated one from the Alexandria database"}, "values": {"is_altermagnet": false, "largest_spin_moment_within_a_sphere_μB": 1.52}, "ground_state": {"method": "r²SCAN", "program": "dft", "energy_above_hull_meV_per_atom": 53, "magnetic_order": "antiferromagnetic"}, "notes_on_the_results": {"notes": ["In the calculated order, spins are opposed in all of the Fe–Fe pairs at 4.81 Å and in all at 5.05 Å. The real crystal's pattern can be another.", "It isn't an altermagnet, since an inversion takes one spin's atoms to the other's, which makes the two spins' bands the same at every k-point. None of the orders that were searched is one."]}}